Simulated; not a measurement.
{"material": "amorphous SiO₂/largely crystalline HfO₂ with an oxide layer of 50% In and 50% Na", "family": "dipole layers between amorphous silica and largely crystalline hafnia", "design": {"dopant": "Na", "codopant": "In", "share": 50}, "added_cations_1e14_per_cm2": {"In": 3.63, "Na": 3.63}, "method": "Learned potentials made this structure. NEP89 quenched the two films, and PET-MAD relaxed them, and then, with every mass set to 25 u, melted the middle of the stack at 5000 K, held it at 3200 K for 4.5 ps, cooled it to 1400 K in 9 ps and then to 100 K, and relaxed it. r²SCAN at 500 eV (PAW, Γ point, dipole correction) then relaxed it for up to 12 steps, towards 0.12 eV/Å. Atoms tagged 0 stayed where the potentials put them, and those tagged 2 moved as one body. The undoped stacks' and crystalline oxides' values were calculated beforehand in the DFT code, with the same PAW files. A threshold shift is the vacuum step of a blank, which is the same stack with a layer of HfO₂, less this stack's.", "check_against_measurements": "This method missed its check: for six elements, differences between mean shifts were 0.32 V off, where 0.25 was allowed and predicting no change gives 0.44. That supports a large change's direction, and not its size. The other quantities are unchecked. No measured shift was compared for In. No measured shift was compared for Na.", "limits": "There is no silicon channel, gate metal or fixed charge, and the layer was put at the interface by hand. The potentials have no explicit long-range electrostatics. PET-MAD's energies favour large dipoles more than r²SCAN's do, so it probably exaggerates differences between layers. The slab's free faces can set its gap. The melt's height is fixed by an assumed volume for each oxide, which the added thickness mostly repeats.", "note": "This is one small glass. Its step scatters from glass to glass by 0.6 to 1.2 V, depending on the layer, so only the mean of many is a prediction. A state's shares are as the DFT code divides it among the atoms, and another division would give other shares.", "zero_of_the_shifts": "The blank only adds HfO₂ to HfO₂, which should shift nothing, yet its vacuum step lies 0.26 ± 0.05 V from that of the stack with no layer, for an unknown cause. So the zero of these shifts is unsure by about that much, and those from the blank were mostly more negative than the measured ones.", "threshold_shift_of_all_cells_V": {"mean": -0.918, "standard_error": 0.085, "cells": 128, "mean_from_the_stack_with_no_layer": -0.653}, "r2SCAN": {"vacuum_step_hafnia_less_silica_eV": -0.892, "slab_gap_eV": 3.354, "highest_filled_state_shares": {"O": 0.95, "Si": 0.0, "Hf": 0.05, "Na": 0.0, "In": 0.0}, "lowest_empty_state_shares": {"O": 0.55, "Si": 0.07, "Hf": 0.03, "Na": 0.05, "In": 0.3}, "threshold_shift_V": -0.49, "largest_force_left_eV_per_angstrom": 0.113, "dopants": {"In": {"effective_coordination_number": 4.49, "oxygen_bond_angstrom": 2.117, "share_of_its_oxygens_on_Si": 0.88, "share_of_its_oxygens_on_Hf": 0.19}, "Na": {"effective_coordination_number": 4.11, "oxygen_bond_angstrom": 2.436, "share_of_its_oxygens_on_Si": 0.56, "share_of_its_oxygens_on_Hf": 0.61}}, "Si_O_Si_bridges": 37, "oxygens_on_one_Si": 22, "O_O_bonds": 0}, "structure_from_the_learned_potentials": {"cell_angstrom": [10.5, 10.5, 29.0], "elements": "O O O O O O O O Si O Si O O O Si O Si O O Si O Si O O Si Si Si O O O Si O O O Si O Si O O O Si O O O O O O O O Si Si Si Si O Si O O O O Si O O Si O Si O Si O O O Si Si Hf O O Hf Hf O O O O Hf O O O O O Hf O Hf O O O O Hf O O Hf O Hf O Hf O O O O O O Hf O O O O Hf Hf Hf O Hf O O Hf O O O Hf O Hf O O O Hf Hf O O Hf O Hf O O O Hf O Hf O Na In Na O In O Na In O Na O O O In O O", "tags": "0010101011011011001010000001111001010101011010001010001011110011101010112121222212122121111211212112121222112222121121221121221221221121111212111111111111111111", "positions_angstrom": [[5.346, 7.885, 5.731], [6.791, 5.822, 6.132], [8.462, 9.581, 10.126], [0.037, 2.566, 6.947], [8.372, 7.444, 11.697], [3.437, 4.273, 8.366], [0.15, 8.366, 11.14], [1.665, 0.792, 5.978], [5.395, 6.754, 13.534], [6.119, 0.428, 10.36], [1.586, 2.216, 6.741], [7.486, 5.215, 10.311], [2.394, 7.786, 12.222], [2.336, 8.826, 7.477], [7.672, 0.48, 9.785], [1.767, 3.408, 10.322], [7.77, 0.373, 6.579], [4.191, 5.452, 6.107], [6.238, 6.132, 12.291], [1.474, 7.513, 7.954], [5.466, 9.237, 18.469], [8.383, 5.905, 6.401], [7.542, 0.557, 8.175], [5.347, 9.317, 7.927], [9.937, 8.491, 6.191], [5.214, 8.133, 9.042], [2.143, 9.734, 6.116], [7.479, 4.187, 14.408], [5.068, 8.3, 13.35], [3.996, 8.5, 9.99], [9.134, 8.849, 11.386], [5.153, 6.782, 8.126], [8.458, 3.424, 8.266], [2.45, 5.189, 15.858], [2.932, 2.97, 9.181], [4.025, 0.721, 11.96], [5.375, 6.476, 6.529], [9.14, 9.909, 12.614], [8.534, 5.994, 8.026], [4.138, 5.739, 13.652], [9.028, 3.075, 6.768], [9.04, 9.667, 15.226], [10.013, 4.795, 9.775], [8.937, 9.77, 6.28], [1.049, 5.714, 11.633], [9.098, 7.178, 5.654], [3.725, 9.862, 5.675], [1.899, 6.135, 7.174], [8.489, 1.66, 10.485], [8.52, 4.809, 9.136], [7.543, 5.543, 15.318], [2.922, 4.879, 6.935], [5.168, 9.394, 6.298], [10.449, 7.977, 7.645], [9.424, 0.162, 14.024], [0.84, 8.941, 5.412], [6.435, 7.722, 10.061], [4.782, 1.883, 17.308], [8.488, 1.532, 14.076], [1.347, 4.137, 16.501], [6.382, 10.398, 5.866], [2.355, 1.893, 8.127], [1.322, 7.255, 11.085], [4.201, 2.37, 9.986], [4.787, 1.052, 15.895], [8.192, 1.866, 6.071], [5.141, 1.547, 11.067], [2.261, 3.598, 6.143], [1.7, 7.164, 9.521], [8.988, 4.465, 5.916], [0.485, 4.29, 10.95], [7.122, 6.65, 11.04], [3.923, 2.389, 23.163], [7.409, 2.311, 17.784], [2.634, 4.142, 23.533], [2.126, 7.226, 17.003], [1.258, 4.141, 22.063], [0.136, 9.391, 21.767], [7.915, 5.884, 21.573], [7.91, 9.386, 21.572], [7.283, 5.062, 16.84], [3.92, 9.389, 23.164], [1.22, 4.021, 19.961], [5.389, 5.89, 21.765], [5.074, 7.639, 23.584], [0.43, 5.131, 17.354], [2.662, 9.389, 21.581], [5.744, 2.273, 19.013], [2.534, 6.045, 18.591], [4.159, 5.83, 19.71], [9.109, 5.322, 19.205], [7.88, 7.638, 23.525], [6.648, 0.664, 19.946], [0.974, 7.561, 15.28], [1.257, 7.642, 22.065], [0.884, 7.704, 20.039], [2.629, 0.639, 23.535], [9.441, 7.987, 16.144], [4.215, 7.663, 20.331], [3.926, 5.889, 23.161], [1.371, 0.651, 19.895], [6.509, 4.141, 22.058], [3.776, 7.622, 15.98], [10.32, 7.642, 23.588], [5.076, 4.14, 23.586], [2.632, 7.642, 23.536], [4.035, 1.019, 19.631], [5.45, 10.06, 15.962], [9.168, 9.389, 23.156], [2.666, 5.893, 21.58], [0.138, 2.392, 21.767], [5.384, 9.392, 21.768], [7.626, 7.986, 17.271], [9.17, 2.39, 23.157], [7.388, 9.358, 19.353], [1.385, 1.295, 15.844], [5.072, 0.641, 23.588], [3.815, 9.461, 19.682], [7.878, 0.642, 23.521], [10.319, 0.64, 23.585], [5.565, 8.236, 16.729], [2.588, 8.9, 18.236], [7.881, 4.143, 23.534], [7.011, 7.502, 19.946], [6.502, 0.641, 22.056], [7.912, 2.398, 21.573], [0.576, 9.523, 18.911], [0.141, 5.892, 21.772], [10.323, 4.139, 23.587], [0.722, 0.072, 17.168], [1.255, 0.641, 22.063], [9.17, 5.888, 23.159], [9.168, 9.881, 18.88], [4.065, 3.692, 19.332], [6.504, 7.641, 22.055], [5.639, 2.044, 14.933], [7.277, 5.806, 18.792], [5.271, 6.355, 18.108], [0.174, 7.751, 17.712], [2.664, 2.387, 21.581], [0.476, 5.822, 19.294], [5.386, 2.392, 21.768], [2.521, 2.415, 19.409], [6.462, 4.242, 19.786], [4.559, 4.601, 16.653], [7.466, 2.531, 15.767], [9.052, 2.8, 19.56], [3.244, 0.972, 15.369], [4.039, 9.189, 11.862], [10.213, 3.39, 12.043], [1.465, 1.7, 12.286], [8.199, 2.638, 12.246], [0.484, 0.619, 14.139], [5.208, 3.719, 13.481], [1.979, 2.863, 17.433], [6.268, 6.608, 14.959], [8.865, 6.424, 15.12], [2.391, 6.67, 14.09], [6.095, 2.568, 11.894], [0.663, 3.167, 15.396]]}, "structure_after_r2SCAN": {"cell_angstrom": [10.5, 10.5, 29.0], "elements": "O O O O O O O O Si O Si O O O Si O Si O O Si O Si O O Si Si Si O O O Si O O O Si O Si O O O Si O O O O O O O O Si Si Si Si O Si O O O O Si O O Si O Si O Si O O O Si Si Hf O O Hf Hf O O O O Hf O O O O O Hf O Hf O O O O Hf O O Hf O Hf O Hf O O O O O O Hf O O O O Hf Hf Hf O Hf O O Hf O O O Hf O Hf O O O Hf Hf O O Hf O Hf O O O Hf O Hf O Na In Na O In O Na In O Na O O O In O O", "tags": "0010101011011011001010000001111001010101011010001010001011110011101010112121222212122121111211212112121222112222121121221121221221221121111212111111111111111111", "positions_angstrom": [[5.346, 7.885, 5.731], [6.791, 5.822, 6.132], [8.458, 9.464, 9.962], [0.037, 2.566, 6.947], [8.405, 7.196, 11.498], [3.437, 4.273, 8.366], [0.1, 8.374, 11.086], [1.665, 0.792, 5.978], [5.163, 6.475, 13.312], [6.138, 0.354, 10.306], [1.586, 2.216, 6.741], [7.386, 5.08, 10.225], [2.326, 7.801, 12.172], [2.336, 8.826, 7.477], [7.693, 0.406, 9.777], [1.731, 3.437, 10.274], [7.77, 0.373, 6.579], [4.191, 5.452, 6.107], [6.133, 5.997, 12.122], [1.474, 7.513, 7.954], [5.213, 8.867, 18.035], [8.383, 5.905, 6.401], [7.542, 0.557, 8.175], [5.347, 9.317, 7.927], [9.937, 8.491, 6.191], [5.214, 8.133, 9.042], [2.143, 9.734, 6.116], [7.36, 3.894, 13.959], [4.985, 8.061, 13.326], [4.007, 8.485, 10.007], [9.022, 8.674, 11.243], [5.153, 6.782, 8.126], [8.458, 3.424, 8.266], [2.172, 4.795, 15.376], [2.932, 2.97, 9.181], [4.087, 0.638, 11.938], [5.375, 6.476, 6.529], [8.762, 9.666, 12.483], [8.534, 5.994, 8.026], [3.885, 5.503, 13.224], [9.028, 3.075, 6.768], [8.754, 9.398, 15.064], [10.006, 4.878, 9.778], [8.937, 9.77, 6.28], [1.025, 5.718, 11.664], [9.098, 7.178, 5.654], [3.725, 9.862, 5.675], [1.899, 6.135, 7.174], [8.548, 1.494, 10.605], [8.52, 4.809, 9.136], [7.358, 5.215, 14.912], [2.922, 4.879, 6.935], [5.168, 9.394, 6.298], [10.449, 7.977, 7.645], [9.109, -0.084, 13.876], [0.84, 8.941, 5.412], [6.441, 7.692, 10.026], [4.46, 1.553, 17.069], [8.241, 1.303, 13.961], [1.031, 3.855, 16.108], [6.382, 10.398, 5.866], [2.355, 1.893, 8.127], [1.281, 7.275, 11.048], [4.162, 2.291, 9.95], [4.541, 0.82, 15.605], [8.192, 1.866, 6.071], [5.132, 1.455, 10.99], [2.261, 3.598, 6.143], [1.684, 7.136, 9.508], [8.988, 4.465, 5.916], [0.456, 4.284, 10.937], [7.051, 6.522, 10.931], [3.641, 2.065, 22.774], [7.111, 2.006, 17.571], [2.352, 3.818, 23.144], [1.858, 6.95, 16.68], [0.975, 3.817, 21.674], [-0.147, 9.067, 21.378], [7.633, 5.56, 21.184], [7.627, 9.062, 21.183], [7.218, 4.593, 16.405], [3.637, 9.065, 22.775], [0.925, 3.682, 19.564], [5.106, 5.566, 21.376], [4.791, 7.315, 23.195], [0.209, 4.951, 16.938], [2.379, 9.065, 21.192], [5.465, 1.964, 18.753], [2.299, 5.719, 18.21], [3.961, 5.486, 19.309], [8.864, 4.973, 18.794], [7.597, 7.314, 23.136], [6.335, 0.288, 19.58], [0.704, 7.246, 14.95], [0.974, 7.318, 21.676], [0.599, 7.386, 19.663], [2.346, 0.315, 23.146], [9.206, 7.642, 15.788], [3.974, 7.323, 19.948], [3.643, 5.565, 22.772], [1.025, 0.384, 19.528], [6.226, 3.817, 21.669], [3.523, 7.329, 15.682], [10.038, 7.318, 23.199], [4.793, 3.816, 23.197], [2.349, 7.318, 23.148], [3.726, 0.674, 19.333], [5.226, 9.839, 15.597], [8.886, 9.065, 22.767], [2.383, 5.569, 21.191], [-0.145, 2.068, 21.378], [5.102, 9.068, 21.379], [7.371, 7.512, 16.9], [8.888, 2.066, 22.768], [7.114, 9.019, 18.972], [1.129, 1.034, 15.48], [4.789, 0.317, 23.199], [3.598, 9.12, 19.297], [7.596, 0.318, 23.132], [10.036, 0.316, 23.196], [5.338, 7.953, 16.245], [2.29, 8.61, 17.908], [7.599, 3.819, 23.145], [6.744, 7.161, 19.55], [6.219, 0.317, 21.667], [7.63, 2.074, 21.184], [0.288, 9.237, 18.56], [-0.142, 5.568, 21.383], [10.04, 3.815, 23.198], [0.512, -0.145, 16.848], [0.972, 0.317, 21.674], [8.887, 5.564, 22.77], [8.866, 9.549, 18.427], [3.768, 3.363, 18.992], [6.222, 7.317, 21.666], [5.394, 1.926, 14.77], [7.041, 5.509, 18.352], [5.049, 5.922, 17.689], [-0.085, 7.488, 17.358], [2.381, 2.063, 21.192], [0.222, 5.506, 18.934], [5.103, 2.068, 21.378], [2.231, 2.077, 19.025], [6.159, 3.992, 19.422], [4.071, 3.984, 16.465], [7.254, 2.353, 15.578], [8.84, 2.505, 19.21], [3.016, 0.752, 15.024], [3.996, 9.128, 11.916], [10.111, 3.387, 11.956], [0.329, 1.198, 11.561], [8.046, 2.71, 12.262], [0.185, 0.315, 13.84], [4.579, 3.317, 13.23], [1.744, 2.635, 17.036], [5.983, 6.175, 14.733], [8.61, 6.165, 14.648], [2.076, 6.273, 13.751], [6.029, 2.544, 11.759], [0.22, 2.856, 15.13]]}, "run_times": ["melt and quench of 2 cells with the learned potential PET-MAD, 64 runs (160 atoms): 1,886 to 6,805 s each on 4 vCPUs (AMD EPYC, Intel Xeon).", "r²SCAN relaxation, 128 runs (160 atoms): 115 to 591 s each on 16 vCPUs (AMD EPYC, Intel Xeon).", "HSE06 single point, 4 runs (160 atoms): 429 to 851 s each on 16 vCPUs (AMD EPYC, Intel Xeon)."]}